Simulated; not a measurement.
{"formula": "Y3In2Al4", "space_group": "C2/m", "property": "Bader charges", "method": {"name": "r²SCAN, with Bader's analysis of the density", "program": "our DFT code", "known_error": "In our tests on over 100 crystals, our DFT code's and VASP's mean charges of an element differed by 0.01 e in the median, and by about 0.3 e at most, in perchlorates, where our DFT code's match a calculation with all the electrons."}, "notes": ["Sites are numbered by element in the order of the structure's list, and are given only where an element's atoms differ by 0.05 e or more.", "A Bader charge is not an oxidation state: in a salt it's usually smaller, and in an alloy it also counts how the atoms share the space.", "Our own script averages the atoms' charges, and gives any maximum of the density on a bond between two like atoms of a non-metal or metalloid to those atoms.", "Electrons between the atoms, as in an electride, count as an atom's unless the density has a maximum there."], "structure": {"cell": {"a": 10.795, "b": 4.635, "c": 8.796, "beta": 114.27}, "sites": [["Y", "2a", 0, 0, 0], ["Y", "4i", 0.336, 0, 0.3309], ["In", "4i", 0.3825, 0, 0.7191], ["Al", "4i", 0.0489, 0, 0.3874], ["Al", "4i", 0.2669, 0, 0.9418]], "relaxed_in": "r²SCAN", "starting_structure": "a calculated one from the Alexandria database"}, "values": {"mean_charges_e": {"Y": 1.44, "In": -1.59, "Al": -0.28}, "charges_of_unlike_sites_e": {"Al1": -0.13, "Al2": -0.43}, "mean_basin_volumes_Å3": {"Y": 17.2, "In": 31.9, "Al": 21.3}}, "ground_state": {"method": "r²SCAN", "program": "our DFT code", "energy_above_hull_meV_per_atom": 50, "magnetic_order": "none"}, "run_times": {"this_property": ["Our DFT code, r²SCAN single point with Bader charges (9 atoms, 432 k-points): 11 s on 16 vCPUs (AMD EPYC)."]}}